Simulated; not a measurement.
{"reaction": "Ru(PhEt)(cod) → Ru(PhEt) + cod", "what": "Loss of cod from (1,5-cyclooctadiene)(ethylbenzene)ruthenium as a neutral molecule, in the gas", "ligands": {"PhEt": "ethylbenzene", "cod": "1,5-cyclooctadiene"}, "about": "Each species is calculated as one uncharged molecule in vacuum, in its lowest form found, whatever its form in a real solid, liquid or vapour. Molecules are chosen to fill series, and some have never been made.", "series": ["Loss of L from Ru(PhEt)L as a neutral molecule, in the gas"], "method": {"program": "The DFT code, in Gaussian basis sets, with all electrons and scalar relativity (X2C).", "structures": "Shapes, conformers and spins were searched with the learned potential OrbMol-v2. The lowest few of each spin were then relaxed in PBE0-D3(BJ), which also gave the harmonic vibrations. That used x2c-TZVPPall on C and H, and the energies' basis on other atoms.", "energies": "Single points on those structures, each with a search for lower electronic states, in x2c-TZVPPall (quadruple zeta from K on) with added diffuse functions, and with no counterpoise correction. Open shells are unrestricted, and so is a singlet where that lowers it. Each species has the spin that is lowest in ωB97M-V, which is the main method. ωB97M(2) is a double hybrid. Its second-order term can fail badly for a partly filled d shell, above all in the first row.", "CCSD(T)": "On restricted Hartree–Fock orbitals, in x2c-TZVPPall, plus MP2's change on going to x2c-QZVPPall with added diffuse functions. Hf to Hg instead have cc-pwCVTZ-PP and cc-pwCVQZ-PP, with core potentials. The valence is correlated, with any shells just under it, and the rest is frozen. It isn't extrapolated to a complete basis.", "thermal_terms": "An ideal gas at 1 bar, of rigid rotors with PBE0-D3(BJ)'s unscaled harmonic vibrations. The entropy of modes under about 100 cm⁻¹ is damped by Grimme's formula. Only one conformer counts, so entropies and free energies of floppy molecules are rough. All the methods share these terms, and the spin–orbit shift.", "charges_and_bond_orders": "Intrinsic charges and spin populations come from the DFT code's own form of intrinsic atomic orbitals, and bond orders are Wiberg–Mayer indices in similar orbitals.", "spin_orbit_coupling": "Its shift is that of self-consistent two-component PBE0, in a triple-zeta basis with spin–orbit core potentials on heavy atoms. A light degenerate radical has its first-order lowering instead, and a free F, Cl or Br atom has its hydride's shift plus that lowering (an atom's from the DFT code's built-in PBE atom)."}, "check_against_measurements": "This reaction counts as unchecked, as the check had too few cases like it. On 25 measured binding enthalpies of neutral ligands (mostly CO on transition metals, and amines and ethers on group 13), ωB97M-V is off by a mean of 13 kJ/mol (12%), and misses the marks that were set beforehand.", "check_of_the_search": "Of 139 random reactions that were searched again, with 2.5 times the effort and other random starts, 0 of 263 species and 2 of 32 saddles came out over 4 kJ/mol lower. The largest fall in a barrier was 41 kJ/mol (13%). The reaction enthalpies moved by a mean of 0.1 kJ/mol (0.04%). That leaves out 1 whose repeat hadn't ended.", "doubts": ["Some of these results are doubtful; see the notes after them."], "products_less_reactants": {"enthalpy_at_298_K_kJ_per_mol": {"ωB97M-V": 349.9, "PBE0-D3(BJ)": 360.5, "r²SCAN-D4": 379.4, "ωB97M(2)": 414.8, "CCSD(T)": 394.5}, "agreement": "The 5 values agree on its sign. They span 65 kJ/mol, or 19% of ωB97M-V's.", "its_parts_kJ_per_mol": {"ωB97M-V electronic energy": 354.6, "spin–orbit shift": -0.5, "PBE0-D3(BJ) zero-point energy": -7.6, "heating to 298 K": 3.5}, "PBE0-D3(BJ)_entropy_at_298_K_J_per_mol_K": 232, "ωB97M-V_Gibbs_energy_at_1_bar_kJ_per_mol": {"298 K": 281, "500 K": 233, "700 K": 186}, "D3(BJ)_dispersion's_part_of_PBE0's_value_kJ_per_mol": 35.8}, "the_broken_bond_in_PBE0-D3(BJ)": {"ligand": "cod", "binds": "by 4 of its 4 possible donor atoms", "distances_Å": {"Ru–C": [2.124, 2.129, 2.13, 2.138]}, "sum_of_those_bonds'_orders": 2.19, "ligand's_intrinsic_charge_e": -0.46, "ligand's_Bader_charge_e": -0.47, "electronic_energy_to_part_the_unrelaxed_fragments_kJ_per_mol": 527, "their_relaxation_afterwards_kJ_per_mol": {"the rest": -7, "the ligand": -153}}, "repeat_with_ωB97M-V's_structures": {"reaction": {"enthalpy_at_298_K_kJ_per_mol": {"ωB97M-V": 348.2, "PBE0-D3(BJ)": 358.7, "r²SCAN-D4": 378.1, "ωB97M(2)": 412.5}, "change_from_the_first_kJ_per_mol": {"ωB97M-V electronic energy": 0.3, "zero-point energy": -2.3}}}, "ceilings_on_the_rate": {"method": "A rough ceiling, as no path was searched: the equilibrium constant, times the rate at which the two products would rejoin if every collision of hard spheres 5 Å across did so, and at most kT/h. A barrier to rejoining, a change of spin or the need to line up makes the real rate lower, perhaps by powers of ten. It's the forward rate alone, in the high-pressure limit, so a small molecule at a reactor's pressure can be far slower, and a surface far faster. The rates aren't checked against measurements, and an error of 10 kJ/mol changes one 8-fold at 300 °C. The methods share their entropies, whose error can be tenfold too, and isn't in the spread.", "200 °C": {"log10_of_the_rate_per_s": {"ωB97M-V": -16.8, "PBE0-D3(BJ)": -17.9, "r²SCAN-D4": -20.0, "ωB97M(2)": -23.9, "CCSD(T)": -21.7}, "spread_across_methods_in_powers_of_ten": 7.2, "in_ωB97M-V": {"set_by": "the products' parting", "ΔH_kJ_per_mol": 348, "log10_of_the_prefactor_of_exp(−ΔH/RT)_per_s": 21.7}}, "300 °C": {"log10_of_the_rate_per_s": {"ωB97M-V": -10.1, "PBE0-D3(BJ)": -11.0, "r²SCAN-D4": -12.8, "ωB97M(2)": -16.0, "CCSD(T)": -14.1}, "spread_across_methods_in_powers_of_ten": 5.9, "in_ωB97M-V": {"set_by": "the products' parting", "ΔH_kJ_per_mol": 347, "log10_of_the_prefactor_of_exp(−ΔH/RT)_per_s": 21.6}}, "400 °C": {"log10_of_the_rate_per_s": {"ωB97M-V": -5.4, "PBE0-D3(BJ)": -6.2, "r²SCAN-D4": -7.7, "ωB97M(2)": -10.4, "CCSD(T)": -8.8}, "spread_across_methods_in_powers_of_ten": 5.0, "in_ωB97M-V": {"set_by": "the products' parting", "ΔH_kJ_per_mol": 345, "log10_of_the_prefactor_of_exp(−ΔH/RT)_per_s": 21.4}}}, "species": [{"species": "Ru(PhEt)(cod)", "name": "(1,5-cyclooctadiene)(ethylbenzene)ruthenium", "formula": "C16H22Ru", "spin": "singlet", "spins_tried": ["singlet", "triplet"], "starts_relaxed": {"by the learned potential": 46, "by DFT, until clearly higher": 5}, "in_PBE0-D3(BJ)": {"bonds_to_the_centre": [{"ligand": "PhEt", "count": 1, "binds": "by 6 of its 6 possible donor atoms", "distances_Å": {"Ru–C": [2.18, 2.186, 2.239, 2.247, 2.26, 2.26]}, "sum_of_those_bonds'_orders": 1.67, "ligand's_intrinsic_charge_e": -0.14}, {"ligand": "cod", "count": 1, "binds": "by 4 of its 4 possible donor atoms", "distances_Å": {"Ru–C": [2.124, 2.129, 2.13, 2.138]}, "sum_of_those_bonds'_orders": 2.19, "ligand's_intrinsic_charge_e": -0.46}], "angles_degrees": {"PhEt–Ru–cod": [179]}, "centre's_charge_e": {"intrinsic": 0.6, "Bader": 0.62}, "dipole_moment_D": 2.29, "highest_filled_level_eV": -5.32, "orbital_gap_eV": 4.85, "zero_point_energy_kJ_per_mol": 896.9, "entropy_at_298_K_J_per_mol_K": 512, "strongest_harmonic_infrared_bands_[cm⁻¹,km/mol]": [[2993, 164], [3054, 147], [3105, 68], [3124, 98], [3133, 57]], "atoms_Å": "Ru 0.000 0.000 0.000; C 0.816 0.303 3.820; C 1.911 0.545 2.796; C 1.428 0.988 1.446; C 2.095 0.537 0.272; C 1.737 0.992 -1.024; C 0.625 1.824 -1.179; C -0.122 2.182 -0.031; C 0.309 1.816 1.273; H 0.088 -0.411 3.434; H 0.285 1.221 4.075; H 1.239 -0.095 4.744; H 2.617 1.293 3.174; H 2.491 -0.372 2.660; H 2.915 -0.163 0.378; H 2.293 0.651 -1.888; H 0.307 2.146 -2.161; H -1.026 2.766 -0.144; H -0.270 2.136 2.128; C -1.246 -2.536 1.278; C -2.283 -1.429 1.438; C -2.056 -0.297 0.466; C -1.867 -0.471 -0.929; C -1.929 -1.832 -1.599; C -0.543 -2.457 -1.729; C 0.391 -1.988 -0.640; C 0.070 -1.994 0.744; H -1.614 -3.322 0.614; H -1.072 -3.023 2.241; H -3.305 -1.825 1.349; H -2.209 -1.015 2.447; H -2.515 0.640 0.777; H -2.185 0.358 -1.558; H -2.383 -1.729 -2.587; H -2.599 -2.487 -1.035; H -0.601 -3.555 -1.754; H -0.108 -2.155 -2.685; H 1.444 -2.111 -0.888; H 0.912 -2.109 1.424"}}, {"species": "Ru(PhEt)", "name": "(ethylbenzene)ruthenium", "formula": "C8H10Ru", "spin": "triplet", "⟨S²⟩_in_ωB97M-V": 2.02, "spins_tried": ["singlet", "triplet", "quintet"], "electronic_energies_of_other_low_spins_over_this_one_kJ_per_mol": {"broken-symmetry singlet (a mixture of spins, with ⟨S²⟩ = 1.01 in ωB97M-V)": {"ωB97M-V": 30.1, "PBE0-D3(BJ)": 33.8, "r²SCAN-D4": 32.5, "ωB97M(2)": 28.7}}, "starts_relaxed": {"by the learned potential": 150, "by DFT, until clearly higher": 7}, "in_PBE0-D3(BJ)": {"bonds_to_the_centre": [{"ligand": "PhEt", "count": 1, "binds": "by 6 of its 6 possible donor atoms", "distances_Å": {"Ru–C": [2.215, 2.215, 2.222, 2.227, 2.227, 2.24]}, "sum_of_those_bonds'_orders": 2.14, "ligand's_intrinsic_charge_e": -0.39}], "centre's_charge_e": {"intrinsic": 0.39, "Bader": 0.34}, "centre's_intrinsic_spin_population": 1.85, "dipole_moment_D": 0.66, "highest_filled_level_eV": -4.7, "orbital_gap_eV": 3.06, "zero_point_energy_kJ_per_mol": 414.5, "entropy_at_298_K_J_per_mol_K": 396, "strongest_harmonic_infrared_bands_[cm⁻¹,km/mol]": [[791, 15], [845, 37], [3047, 48], [3124, 64], [3204, 18]], "atoms_Å": "Ru 0.000 0.000 0.000; C 1.121 2.036 -4.086; C 0.453 2.034 -2.715; C 0.657 0.737 -1.990; C -0.245 -0.348 -2.174; C -0.014 -1.600 -1.549; C 1.131 -1.788 -0.737; C 2.038 -0.716 -0.544; C 1.803 0.535 -1.171; H 0.963 2.986 -4.600; H 0.719 1.239 -4.715; H 2.196 1.874 -3.995; H 0.852 2.852 -2.109; H -0.619 2.220 -2.826; H -1.120 -0.210 -2.799; H -0.714 -2.413 -1.695; H 1.308 -2.742 -0.257; H 2.912 -0.851 0.081; H 2.502 1.351 -1.026"}}, {"species": "cod", "name": "1,5-cyclooctadiene", "formula": "C8H12", "smiles": "C1=C\\CC/C=C\\CC/1", "spin": "singlet"}], "notes_on_the_results": {"doubts": ["ωB97M-V's reaction energy is 45 kJ/mol below CCSD(T)'s 399 (both electronic), so the main value is unsure.", "The reaction energy by ωB97M(2) lies 35 kJ/mol outside the range of ωB97M-V, PBE0-D3(BJ) and r²SCAN-D4. Either side may be wrong, as where one determinant describes a species badly."]}, "run_times": ["search over shapes, conformers and spins, with the learned potential OrbMol-v2, 3 runs (19 to 39 atoms): 30 to 283 s each on 4 vCPUs (AMD EPYC).", "PBE0-D3(BJ) relaxations and vibrations, in the DFT code (39 atoms): 876 s on 16 vCPUs (AMD EPYC).", "single points in four functionals, with PBE0's charges and bond orders, in the DFT code, 2 runs (39 atoms): 376 to 602 s each on 16 vCPUs (AMD EPYC).", "PBE0-D3(BJ) relaxations and vibrations, in the DFT code, 2 runs (19 to 20 atoms): 44 to 1,925 s each on 8 vCPUs (AMD EPYC).", "single points in four functionals, with PBE0's charges and bond orders, in the DFT code, 5 runs (19 to 20 atoms): 51 to 1,338 s each on 8 vCPUs (AMD EPYC, Intel Xeon).", "PBE0 single points without and with spin–orbit coupling, in the DFT code (39 atoms): 29 s on 16 vCPUs (AMD EPYC).", "CCSD(T) in a triple-zeta basis, and MP2 in a quadruple-zeta one, in the DFT code, 2 runs (19 to 39 atoms): 121 to 251 s each on one H200.", "PBE0 single points without and with spin–orbit coupling, in the DFT code, 2 runs (19 to 20 atoms): 7 to 171 s each on 8 vCPUs (AMD EPYC).", "CCSD(T) in a triple-zeta basis, and MP2 in a quadruple-zeta one, in the DFT code (20 atoms): 336 s on 16 vCPUs (AMD EPYC).", "PBE0-D3(BJ) single points of the two unrelaxed fragments, in the DFT code (19 atoms): 10 s on 16 vCPUs (AMD EPYC).", "ωB97M-V relaxation and vibrations, in the DFT code (39 atoms): 627 s on 32 vCPUs (Intel Xeon).", "ωB97M-V relaxation and vibrations, in the DFT code, 2 runs (19 to 20 atoms): 77 to 457 s each on 16 vCPUs (AMD EPYC)."]}